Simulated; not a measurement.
{"formula": "Ag7BiSe6", "space_group": "R3", "property": "orbital make-up of the electronic states", "method": {"name": "r²SCAN, with Löwdin's projections of the states", "program": "our DFT code", "known_error": "In our tests on 61 crystals, our DFT code and VASP agreed within 0.05 eV on a centre and 1 point on a share nine times in ten, but another choice of orbitals often changes a share by 10 to 60% of itself, and typically moves a centre by 0.1 eV, or by 0.3 for an early metal's d and 0.7 for a metal's p."}, "notes": ["Our DFT code projects the states on free atoms' orbitals, made orthogonal by Löwdin's method, and our own script averages over energy, so counts and shares are approximate.", "A shell's centre is the mean energy of the middle 80% of its filled states, over all its element's atoms, and its marks are the means around their 10% and 90% points. Its count includes its share of the bonds, so a formally empty shell has one too.", "Energies are from the Fermi level, and states are counted down to −12 eV, or −17 for Bi 6s, Bi 6p and Se 4p. A shell may have gaps between its marks, so its centre is a mean and needn't be a level. Weight in a distant band can pull a mark far out, and the centre too.", "Densities of states are of both spins, and are converged to about 5%, except beside narrow peaks and in dips. Those at the Fermi level are averaged over about 0.1 eV, so beside a steep edge they take in its tail.", "The rest of the states lies in shells that aren't named, such as most elements' outer s, or in no orbital, as between the atoms. Most metals' empty p shells aren't projected on, so their neighbours' counts and shares take in part of that weight.", "These states are calculated without spin–orbit coupling, which would split Bi 6p and Se 4p."], "structure": {"cell": {"a": 7.359, "c": 21.269}, "sites": [["Ag", "3a", 0, 0, 0], ["Ag", "9b", -0.007, 0.3435, 0.4482], ["Ag", "9b", 0.0984, 0.6759, 0.2008], ["Bi", "3a", 0, 0, 0.3179], ["Se", "9b", 0.0081, 0.6642, 0.0658], ["Se", "9b", 0.019, 0.4019, 0.5754]], "relaxed_in": "r²SCAN", "starting_structure": "a calculated one from the Alexandria database"}, "values": {"filled_shells": {"Ag 4d": {"electrons_per_atom": 9.8, "centre_eV": -3.75, "lower_mark_eV": -4.9, "upper_mark_eV": -2.2}, "Bi 6s": {"electrons_per_atom": 1.9, "centre_eV": -10.62, "lower_mark_eV": -13.8, "upper_mark_eV": -4.7}, "Bi 6p": {"electrons_per_atom": 2.3, "centre_eV": null, "lower_mark_eV": null, "upper_mark_eV": -1.3}, "Se 4p": {"electrons_per_atom": 4.7, "centre_eV": -2.61, "lower_mark_eV": -5.1, "upper_mark_eV": -0.4}}, "states_at_the_fermi_level_per_eV_per_atom": 0.65, "mean_states_per_eV_per_atom_in_ranges_from_the_fermi_level": {"−1.5 to 0 eV": 0.76, "−0.3 to 0 eV": 0.76, "0 to 0.3 eV": 0.47, "0 to 1.5 eV": 0.097}, "shares_at_the_fermi_level_percent": {"Se 4p": 71, "Ag 4d": 22, "Bi 6s": 2, "Bi 6p": 1, "the rest": 4}, "states_at_the_fermi_level_per_eV_per_atom_of_its_element": {"Ag 4d": 0.29, "Bi 6s": 0.18, "Bi 6p": 0.095, "Se 4p": 1.07}}, "ground_state": {"method": "r²SCAN", "program": "our DFT code", "energy_above_hull_meV_per_atom": 88, "magnetic_order": "none"}, "notes_on_the_results": {"notes": ["Part of Bi 6p lies far down, among the s bands, which pull its lower mark down to −11.5 eV, and can pull its centre too, which comes out at −4.29 eV, so neither is given as a value.", "Within 1.5 eV of the Fermi level the density of states, per eV and atom and averaged over about 0.1 eV, is highest (0.81) at −0.85 eV. Unaveraged, it is under 0.002, as in a gap or a very light band, from about +0.32 to +1.37 eV.", "The remaining notes are on the crystal's structure and ground state.", "The ground state's Fermi level lies about 0.3 eV below a gap of about 1.0 eV, with 2 holes between them for every 14 atoms."]}, "run_times": {"this_property": ["Our DFT code, r²SCAN single point with density of states (14 atoms, 6×6×6 k-mesh, 11×11×11 k-mesh for the density of states): 1.9 min on 16 vCPUs (AMD EPYC)."]}}